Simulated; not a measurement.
{"fragment": "Ni(CH3C(O)CHC(CH2)O)(acac)", "formula": "NiC10H13O4", "abbreviations": {"acac": "acetylacetonate, C5H7O2"}, "face": "Ni₂Al₃(10-11)", "about": "Part of a network of reactions for the thermal atomic layer deposition of Ni2Al3 on itself. The slab was cut from the crystal at rev-vdW-DF2's lattice (a = 4.023, c = 4.895 Å), and is 8.5 Å thick, with its lowest 56% of atoms held and Al outermost. In rev-vdW-DF2 it had the lowest surface energy of 27 endings of 9 low-index faces that aren't polar, each in its smallest cell, at chemical potentials midway between those of the film's equilibria with its two neighbouring solids. In rev-vdW-DF2's tests of this slab with Cl, CO and an adatom, a finer k-mesh than the energies' moved an energy of adsorption by up to 0.01 eV (0.9%), a wider cell (where the site was the same) by 0.01 eV (0.9%), and more held layers by 0.04 eV (2.9%), where the percentages are of those energies' mean size.", "method": "Plane-wave PAW DFT. rev-vdW-DF2 made the structures and vibrations, from starts that learned potentials proposed, and r²SCAN+rVV10, optB88-vdW and RPBE are single points on those structures. optB88-vdW is close kin to rev-vdW-DF2, so their agreement shows little, and RPBE has no dispersion, so it binds large fragments too weakly. A star marks what is adsorbed. Each fragment is alone in its cell on a clean face, where a film that grows is crowded and rough. Energies are electronic, with no zero-point energy unless they say so. The slab is Al96Ni48, with its lowest 80 atoms held, in a cell of 1.93 nm² by 27.5 Å, with a dipole correction. Its k-mesh is 2×2 shifted for structures and 3×3 for energies, which are extrapolated from a Gaussian smearing of 0.2 eV. Each energy had a search for lower electronic states. rev-vdW-DF2's also tested for a magnet, and the other methods have spin only where it found one. Free molecules and solids were relaxed in rev-vdW-DF2 too, in cells and meshes of their own, and each method has one cutoff for them and the slab. Atoms count as bonded within 1.22 times the sum of their covalent radii plus 0.1 Å, and hollows of different stacking aren't told apart. Wavenumbers are with the slab held still, so by the reduced mass the stretch of a bond to one of its atoms is too low, by up to about half where that atom is much the lighter.", "search": "The learned potential PET-MAD relaxed 112 starts, which were made by docking it at random sites. It then tried 96 changes to the lowest. Another learned potential relaxed 144 more starts. DFT relaxed 4 of the proposed structures. Its state came from none of those searches' starts, but from a second search or a saddle's descent.", "known_errors": ["Against 9 binding energies of H, O and small molecules on Ru, Rh and Ir, derived from measurements, the mean absolute error was 0.33 eV (29% of the mean size) in rev-vdW-DF2, 0.49 (43%) in r²SCAN+rVV10, 0.33 (29%) in optB88-vdW and 0.29 (25%) in RPBE. In rev-vdW-DF2, all of them were too strong. RPBE's error is mostly that of NH₃ and two alkanes, which it binds too weakly or not at all. In rev-vdW-DF2, 7 differences between them of over 0.2 eV (0.61 on average) were 25% off, and 100% had the right sign. So rev-vdW-DF2 missed our pass mark (0.2 eV and 25%, with differences under 50% off and 85% right in sign). Trends between faces are barely tested. No measured case had a halogen, a precursor or a large ligand, or was on Mo or a compound.", "In all 26 whole reactions that were checked against tabulated enthalpies (of metal halides, carbonyls and RuO₄), all four methods put the way from the gaseous precursor to the film too far uphill, by a mean 1.6 to 1.9 eV a molecule (47% to 57% of the mean size). Their spread doesn't show this error, and how it's shared among the steps is unknown.", "A random 75 early fragments were searched again, about three times as hard and from another seed. In rev-vdW-DF2 that found a state over 0.1 eV lower (3% of a mean formation energy) in 6 of them, by at most 0.8 eV. The larger ones among them had had about 50 to 65 starts on PET-MAD, where later ones have 112."], "first_starts_that_became_something_else_on_PET-MAD": {"Ni(CH3C(O)CHC(CH2)O)* + acac*": 17, "Ni(acac)* + CH3C(O)CHC(CH2)O*": 17, "Ni(CH3C(O)CHC(CH2)OC(CH3)(O)CHC(CH3)O)*": 1}, "formation_energy_eV": {"reaction": "Ni(solid) + 10 CH4(g) + 4 H2O(g) → Ni(CH3C(O)CHC(CH2)O)(acac)* + 17.5 H2(g)", "rev-vdW-DF2": 5.78, "r²SCAN+rVV10": 6.79, "optB88-vdW": 5.15, "RPBE": 9.83, "range": "4.68 eV, 68% of their mean size (1.64 eV without RPBE)", "signs": "agree"}, "in_rev-vdW-DF2": {"bonded": "Ni to 4 Al; C to 1 Al (×3); O to 1 Al (×2); O to 2 Al", "bonds_to_the_slab_Å": {"Ni1–Al(s)": [2.31, 2.33, 2.43, 2.48], "C2–Al(s)": [2.09], "O6–Al(s)": [1.9], "O20–Al(s)": [2.03], "C21–Al(s)": [2.14], "C23–Al(s)": [2.1], "O28–Al(s)": [1.78, 1.94]}, "own_bonds_Å": {"C2–C5": 1.45, "Ni1–O6": 2.16, "C5–O6": 1.33, "C5–C7": 1.4, "C7–C9": 1.42, "C9–C10": 1.51, "Ni1–O14": 1.95, "C9–O14": 1.28, "C15–C19": 1.5, "C19–O20": 1.29, "C19–C21": 1.43, "C21–C23": 1.53, "C23–C24": 1.52, "C23–O28": 1.49}, "bader_charge_e": -5.17, "bader_charges_e": {"Ni1": -1.11, "C2": -0.53, "C5": 0.61, "O6": -1.3, "C7": -0.08, "C9": 0.79, "C10": 0.01, "O14": -1.14, "C15": 0.01, "C19": 0.74, "O20": -1.27, "C21": -0.48, "C23": -0.16, "C24": 0.03, "O28": -1.44}, "work_function_eV": {"clean": 3.88, "with_it": 3.56}, "largest_move_of_a_slab_atom_Å": 0.42, "poses_and_their_eV_above_it_on_the_structures_mesh": [["Ni to 4 Al; C to 1 Al (×3); O to 1 Al (×2); O to 2 Al", 0.0], ["Ni to 4 Al; C to 1 Al (×3); O to 1 Al (×2); O to 2 Al", 0.2], ["Ni to 4 Al and 1 Ni; C to 1 Al (×3); O to 1 Al (×2); O to 2 Al", 0.47], ["Ni to 4 Al and 1 Ni; C to 1 Al; O to 1 Al (×4)", 0.48]], "structure_Å": "Ni1 0.00 0.00 1.48; C2 4.14 -0.93 2.29; H3 4.18 -2.02 2.43; H4 4.93 -0.43 2.86; C5 2.81 -0.40 2.53; O6 1.79 -1.08 2.00; C7 2.62 0.80 3.23; H8 3.51 1.20 3.71; C9 1.42 1.51 3.45; C10 1.46 2.72 4.37; H11 2.32 2.70 5.04; H12 0.53 2.78 4.94; H13 1.52 3.62 3.74; O14 0.28 1.28 2.91; C15 -3.55 -0.83 3.57; H16 -2.97 -0.75 4.50; H17 -4.57 -1.17 3.80; H18 -3.58 0.18 3.13; C19 -2.83 -1.75 2.63; O20 -1.67 -1.38 2.22; C21 -3.45 -2.93 2.11; H22 -4.39 -3.21 2.61; C23 -2.61 -4.15 1.72; C24 -2.22 -4.96 2.95; H25 -1.66 -4.33 3.67; H26 -3.12 -5.35 3.45; H27 -1.59 -5.82 2.67; O28 -1.35 -3.64 1.12; Al(s) -1.14 -1.87 0.32; Al(s) 1.06 1.38 -0.07; Al(s) -1.58 0.82 0.00; Al(s) 1.53 -1.32 0.13; Al(s) 4.49 -0.79 0.23; Al(s) -4.02 -2.38 0.12; Al(s) -3.40 -5.26 0.12; Al(s) -0.55 -4.64 -0.12"}, "notes_on_the_results": {"doubts": ["It is 0.20 eV higher in rev-vdW-DF2 in the lowest pose found with no bond past the usual limit."]}, "run_times": ["a search for a fragment's poses with the learned potential PET-MAD (172 atoms): 3,027 s on 16 vCPUs (Intel Xeon).", "relaxations with a learned potential, and not DFT (172 atoms): 54 s on one shared H100.", "rev-vdW-DF2 relaxation of a slab, 5 runs (144 to 172 atoms): 128 to 1,618 s each on 16 vCPUs (AMD EPYC, Intel Xeon).", "rev-vdW-DF2 single point on a slab, with a search for lower electronic states, 2 runs (144 atoms): 99 to 707 s each on 16 vCPUs (AMD EPYC, Intel Xeon).", "r²SCAN+rVV10 single point on a slab, with a search for lower electronic states, 2 runs (144 to 172 atoms): 380 to 653 s each on 16 vCPUs (AMD EPYC 9755, Intel Xeon).", "optB88-vdW single point on a slab, with a search for lower electronic states, 2 runs (144 to 172 atoms): 102 to 243 s each on 16 vCPUs (AMD EPYC, AMD EPYC 9755).", "RPBE single point on a slab, with a search for lower electronic states, 2 runs (144 to 172 atoms): 76 to 251 s each on 16 vCPUs (AMD EPYC, AMD EPYC 9755).", "a run of the DFT code that needed more memory (172 atoms): 255 s on 16 vCPUs (AMD EPYC).", "rev-vdW-DF2 single point on a slab, with a search for lower electronic states (172 atoms): 527 s on 32 vCPUs (AMD EPYC).", "rev-vdW-DF2 force constants of an adsorbate by finite differences in the DFT code, 5 runs (172 atoms): 2,547 to 3,767 s each on 16 vCPUs (AMD EPYC 9755)."]}